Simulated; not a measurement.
{"formula": "Ta6MnGa2", "space_group": "P-62m", "property": "plasma frequency and Fermi velocity", "method": {"name": "r²SCAN", "program": "The DFT code and BoltzTraP2 26.3.1", "known_error": "In our tests on 28 metals, its plasma frequencies missed the measured ones by 13% in the median and were mostly too high, most of all in the magnets Fe and FeSn, at 1.7 and 2.6 times the measured."}, "notes": ["BoltzTraP2 interpolated the bands from 315 irreducible k-points. The sums over the Fermi surface are at 300 K, without spin–orbit coupling. The plasma frequency is Drude's, unscreened. All electrons are taken to have one mean free path λ, which isn't calculated. Correlations that make electrons heavier are left out."], "structure": {"cell": {"a": 7.306, "c": 3.215}, "sites": [["Ta", "3f", 0.4033, 0, 0], ["Ta", "3g", 0.7442, 0, 0.5], ["Mn", "1a", 0, 0, 0], ["Ga", "2d", "1/3", "2/3", 0.5]], "relaxed_in": "r²SCAN", "starting_structure": "a calculated one from the Open Quantum Materials Database"}, "values": {"plasma_frequency_eV": 3.86, "rms_fermi_velocity_1e5_m_per_s": 4.33, "resistivity_times_mean_free_path_1e-16_ohm_m2": 14.7, "lowest_plasma_frequency_eV": 2.21, "highest_plasma_frequency_eV": 5.91, "resistivity_times_mean_free_path_along_best_axis_1e-16_ohm_m2": 6.27, "resistivity_times_mean_free_path_along_worst_axis_1e-16_ohm_m2": 44.7}, "ground_state": {"method": "r²SCAN", "program": "dft", "energy_above_hull_meV_per_atom": 60, "magnetic_order": "none"}, "notes_on_the_results": {"notes": ["The plasma frequency is 2.21 eV in the ab plane and 5.91 along c, with a root mean square of 3.86. On their own k-mesh, these sums have 0.50 states per eV and atom at the Fermi level.", "The resistivity times λ is 44.7 × 10⁻¹⁶ Ω m² in the ab plane and 6.27 along c, with a harmonic mean of 14.7."]}, "run_times": {"this_property": ["r²SCAN single point with band energies, 2 runs (9 atoms, 432 k-points): 21 s (bands at 64 k-points) and 29 s (bands at 132 k-points) on 4 vCPUs.", "r²SCAN single point with band energies, 3 runs (9 atoms, 432 k-points): from 9 s (bands at 315 k-points) to 19 s (bands at 320 k-points) on 16 vCPUs (AMD EPYC), summing to 44 s.", "BoltzTraP2, band interpolation and Boltzmann transport, 3 runs (9 atoms, 8 bands): from 4 s (64 irreducible k-points) to 5 s (315 irreducible k-points) on 4 vCPUs (AMD EPYC), summing to 13 s.", "Together these used 16 vCPU-minutes."]}}